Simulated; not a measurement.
{"material": "amorphous In₇₇Si₁₇Ge₆ oxide", "nominal_atomic_percent": {"Ge": 2.29, "In": 29.45, "O": 61.76, "Si": 6.5}, "how_its_cells_were_made": "The learned potential PET-MAD-S 1.6 cooled 6 melts of about 102 atoms (starting temperature 3100 to 3600 K) at 68 to 210 K/ps, with its pressure corrected to DFT's, to 45% of their starting temperature, and then to 300 K in a few ps. VASP, in r²SCAN+rVV10 without spin, then relaxed each glass's atoms and volume at 0 K. Springs kept the hot anions from pairing. So fast a quench leaves more disorder than a real glass has, and the composition may really crystallise or unmix.", "cell": "Number 3 of 6. One cell's values scatter about the glass's.", "atoms_in_the_cell": {"Ge": 2, "In": 30, "O": 63, "Si": 7}, "structure": {"method": "A learned potential's quench, last relaxed in r²SCAN+rVV10 by our DFT code.", "cubic_cell_side_angstrom": 10.983, "positions_angstrom": {"Ge": [[10.02, 6.69, 7.39], [3.19, 8.59, 2.95]], "In": [[10.73, 5.22, 2.03], [7.09, 4.93, 6.5], [5.98, 9.46, 3.97], [7.75, 4.46, 2.45], [4.43, 7.68, 6.4], [10.7, 6.85, 10.39], [3.18, 0.63, 1.97], [8.3, 8.97, 0.99], [9.86, 1.91, 7.22], [1.24, 0.39, 5.43], [9.91, 4.2, 5.04], [7.24, 0.05, 8.4], [1.19, 6.93, 5.04], [6.68, 1.91, 5.46], [10.96, 1.76, 10.55], [4.38, 1.47, 9.57], [2.64, 6.58, 0.07], [10.67, 1.62, 3.18], [5.7, 7.32, 0.91], [1.45, 4.34, 8.15], [0.1, 9.64, 2.34], [4.81, 5.75, 3.91], [9.23, 9.86, 5.89], [7.21, 7.39, 8.59], [4.78, 5.12, 8.82], [4.86, 4.02, 1.01], [8.89, 7.26, 4.28], [1.57, 9.07, 7.81], [9.94, 9.89, 9.29], [8.23, 4.47, 10.24]], "O": [[4.05, 10.11, 3.08], [0.37, 3.71, 0.64], [1.58, 8.52, 3.63], [6.58, 1.44, 9.89], [5.95, 5.69, 2.23], [0.95, 10.86, 9.84], [10.18, 8.79, 0.02], [6.89, 5.07, 8.68], [5.14, 9.63, 5.97], [10.9, 2.25, 5.43], [2.76, 10.5, 6.69], [2.76, 2.99, 5.41], [6.54, 8.8, 2.08], [1.5, 5.88, 9.48], [10.8, 7.97, 8.43], [7.51, 1.2, 1.59], [6.41, 0.49, 3.83], [9.5, 8.32, 2.59], [3.27, 2.0, 7.86], [10.69, 5.89, 3.98], [4.63, 6.01, 10.7], [6.88, 3.74, 0.68], [5.12, 10.96, 8.14], [0.21, 2.8, 8.65], [3.56, 10.93, 10.73], [5.16, 7.23, 8.26], [4.96, 1.78, 1.79], [10.34, 7.83, 5.85], [3.67, 7.68, 1.54], [5.58, 6.09, 5.74], [8.99, 5.56, 0.96], [8.93, 2.46, 10.71], [7.71, 8.81, 4.94], [9.51, 5.82, 9.05], [3.39, 4.47, 7.36], [8.23, 9.23, 8.07], [8.06, 5.35, 4.4], [7.31, 7.65, 10.62], [0.84, 6.74, 1.14], [9.31, 0.8, 8.8], [6.77, 2.89, 3.54], [8.31, 6.66, 6.88], [5.52, 3.36, 6.56], [0.06, 5.35, 6.71], [4.17, 3.82, 3.34], [10.39, 10.68, 4.22], [2.59, 5.48, 4.42], [4.39, 3.43, 10.04], [0.04, 10.47, 6.98], [1.53, 3.47, 2.98], [1.71, 0.82, 3.49], [8.45, 3.33, 6.33], [8.2, 10.66, 10.7], [1.9, 9.83, 1.25], [2.37, 7.6, 6.61], [9.68, 3.47, 3.04], [10.55, 0.6, 1.39], [2.85, 4.65, 1.11], [7.99, 0.62, 6.45], [4.31, 7.79, 4.14], [4.6, 1.27, 5.83], [2.32, 8.68, 9.78], [2.22, 2.02, 0.74]], "Si": [[3.89, 2.9, 6.67], [2.73, 3.89, 4.06], [1.82, 3.45, 1.3], [4.37, 10.89, 6.68], [7.81, 1.28, 10.98], [2.17, 10.07, 10.63], [6.34, 1.58, 2.62]]}}, "density": {"method": "The volume that VASP's r²SCAN+rVV10 gave after the learned potential's quench.", "known_error": "It was 4% from the measured density (root mean square) in 45 oxide glasses and dense films.", "g_per_cm3": 6.01}, "thermal_conductivity": {"method": "Calculated by the harmonic theory of Allen and Feldman, in r²SCAN+rVV10 without spin, by our plane-wave PAW DFT code. That relaxed the cell's atoms again at its volume, to 0.003 eV/Å, and found its force constants by perturbation theory, at 500 eV and Γ. They were interpolated to 4×4×4 wavevectors, with the long-ranged forces of the Born charges. A mode's diffusivity sums its couplings to the others by the heat flux, and we gave that sum's delta function a Gaussian's standard deviation of 1.1 meV, which is four spacings of the lower half of the modes. The modes have Bose–Einstein statistics, and the structure is frozen at every temperature. Anharmonicity, the long free paths of sound waves, any electrons' heat and a film's interfaces are left out.", "known_error": "It usually reads low, and it failed its check on films. For about 55 bulk oxide glasses at room temperature, it gave a median 0.8 of the measured value, and 0.65 to 1.1 for eight in ten. About a quarter of those were measured as diffusivities, which we multiplied by our own heat capacities. For 19 oxide and nitride films the median was 0.8 too, but that range was 0.5 to 1.6, and it predicted the changes between one laboratory's films no better than assuming none. In–Zn and In–Ga–Zn oxides read 0.45 to 0.75, and no oxide of Hf or Zr could be checked. Other temperatures are nearly unchecked, and the cold values can be much lower still, as Si₃N₄'s was at 100 K.", "at_300_k_w_per_m_k": 0.695, "along_x_y_and_z_at_300_k_w_per_m_k": [0.662, 0.655, 0.769], "by_temperature_w_per_m_k": {"100 K": 0.404, "150 K": 0.523, "200 K": 0.603, "250 K": 0.658, "300 K": 0.695, "400 K": 0.741, "500 K": 0.767, "600 K": 0.782}}, "dielectric_response": {"method": "Perturbation theory in r²SCAN+rVV10 by our DFT code, on a shifted 2×2×2 mesh, with the ions' part from the harmonic modes at Γ. One soft mode can dominate that part in a cell.", "known_error": "These weren't themselves checked against measurements. In 356 oxide cells both constants were a median 2% above those of a method in VASP, whose static constant erred by about 25% against measured oxides. That one was 1.6 to 1.8 times too high for five of nine films with much La or Zr, and only 0.4 to 0.6 of the four highest measured constants, those of Nb₂O₅, SrTa₂O₆, LaLuO₃ and a bismuth borate.", "electronic_dielectric_constant": 3.96, "static_dielectric_constant": 14.7, "mean_born_charges_e": {"Ge": 3.57, "In": 3.25, "O": -2.03, "Si": 3.34}}, "notes_on_the_results": {"remarks": ["1 of the 6 melts showed Bragg peaks at first, and ended amorphous only when cooled again, faster."]}, "run_times": ["r²SCAN+rVV10 relaxation, perturbation theory with a field and Allen–Feldman sums in our DFT code (102 atoms): 651 s on 16 vCPUs (AMD EPYC)."]}